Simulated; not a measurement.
{"property": "adsorption energy", "adsorbate": "Ru(acac)3", "adsorbate_name": "tris(acetylacetonato)ruthenium", "adsorbate_formula": "C15H21O6Ru", "surface": "Ru(0001), with a full layer of H in fcc hollows", "series": ["Adsorption of compounds of Ru on Ru(0001), with a full layer of H in fcc hollows, changing the ligands", "Adsorption of Ru(acac)3 on Ru(0001), changing how the surface is ended"], "definition": "The energy of the slab with one adsorbate, less those of the relaxed clean slab and the free adsorbate, so that a negative one means binding. It has no zero-point, thermal or spin–orbit term.", "method": "Plane-wave PAW DFT, with a dipole correction and Gaussian smearing of 0.2 eV, extrapolated to none. r²SCAN+rVV10 relaxed the slabs at a cutoff of 570 eV with a shifted 2×2 mesh, and their energies are single points with a shifted 3×3 mesh. rev-vdW-DF2 and vdW-DF2 each relaxed the lowest structure and its references again, with no search of its own (so a looser form may be lower in it) and with the slab scaled to its own lattice, at 510 eV (570 for vdW-DF2). The free adsorbate is in a box, at Γ with 0.01 eV of smearing, relaxed from a conformer that the learned potential OrbMol chose. The DFT code's cutoffs are the middle of a smooth edge, and its single points have its search for lower electronic states. Its runs with the adsorbate are spin-polarised, with a free moment.", "slab": "The slab was cut from the bulk crystal, with 4 atomic layers. The lowest 2 are held at the bulk's places. Its pattern was then repeated in a wider cell. Its cell has 100 Ru and 25 H, and one adsorbate on one side, which is 0.63 per nm².", "search": "The learned potential PET-MAD with D3 and another learned potential proposed poses from 240 starts and 54 further moves. DFT took a few steps in 10 trials, and went on to relax 5. The search was for the whole molecule, and didn't look for its reactions, whose products may lie much lower. Starts were put in contact, so a barrier may lie between the gas and a structure here.", "known_errors": "This sort of face wasn't checked against measurements. On others r²SCAN+rVV10 mostly bound small adsorbates too strongly, with mean errors of 23% for atoms, radicals and CO on bare metals, 31% for other molecules there and 41% on bare conducting compounds. Against the RPA on its own structures, on Cu, Ru, Mo and TiN, r²SCAN+rVV10 bound molecules more strongly by 0.42 eV on average (44%, in 38 cases), and atoms and radicals by 0.45 eV (12%, in 17). rev-vdW-DF2 did so by 21% and 13%. In 70 random cases, two searches that were at least as thorough as this one differed by over 0.05 eV in five (by up to 1.2 eV, or about 50%), and in a sixth only one of them found a minimum with the molecule whole. So a lower structure is missed in a few per cent or more. In 25 cases, 1.3 to 2 times the area moved the energy by 0.02 eV on average (1%), and 0.19 at most. On ten metallic faces two more held layers moved CO's and O's energies by 0.06 eV on average (2%), and by 0.13 at most.", "adsorption_energy_eV": {"r²SCAN+rVV10": -0.9, "rev-vdW-DF2": -0.74, "vdW-DF2": -0.7}, "agreement": "The 3 functionals agree on the sign. They span 0.20 eV, or 22% of r²SCAN+rVV10's value.", "log10_of_the_desorption_rate_per_s": {"about": "Only an estimate, which takes the binding energy for the barrier. Its prefactor of 1e16 per second is assumed, and could be off by two or three powers of ten. Each 0.1 eV of error in the energy is about another, and r²SCAN+rVV10 mostly binds too strongly, so the true rate is probably higher, and may lie outside the range. A reaction may come first.", "150 °C": {"r²SCAN+rVV10": 5, "range_over_the_functionals": [5, 8]}, "300 °C": {"r²SCAN+rVV10": 8, "range_over_the_functionals": [8, 10]}}, "in_r²SCAN+rVV10": {"geometry": {"about": "A bond here is a distance within 0.4 Å of the sum of two covalent radii, or 0.3 Å with H.", "binding": "No atom of it is within bonding distance of the surface, and it has no ordinary hydrogen bond.", "pair_that_comes_nearest_to_a_bond_ang": {"adsorbate H to surface Ru": 3.06}, "height_of_its_lowest_C_over_the_outermost_Ru_ang": 3.8, "its_most_changed_bonds_free_and_adsorbed_ang": {"Ru–O": [[2.013, 1.987], [2.013, 1.992], [1.995, 2.01], [1.995, 1.989]], "C–O": [[1.268, 1.285], [1.268, 1.277], [1.282, 1.274], [1.277, 1.284]], "C–C": [[1.393, 1.406], [1.406, 1.394], [1.4, 1.389], [1.4, 1.408]]}, "largest_move_in_the_slab_but_for_H_ang": {"Ru": 0.0}, "shortest_distance_to_its_periodic_images_ang": 4.9}, "parts_of_the_energy_eV": {"straining_the_slab": 0.0, "straining_the_adsorbate": 0.03, "between_its_periodic_images_without_the_slab": -0.02, "joining_the_two_in_those_shapes": -0.91}, "rVV10's_term_within_the_whole_eV": -0.72, "bader_charges_e": {"net_on_the_adsorbate's_atoms": 0.18}, "dipole_of_the_free_adsorbate_debye": 0.64, "work_function_clean_and_covered_eV": [5.08, 4.02], "d_band_centre_of_the_clean_site_from_the_fermi_level_eV": {"Ru": -1.81}, "moments_muB": {"free_adsorbate": 1.0, "clean_slab": 0.0, "slab_with_the_adsorbate": 1.22, "of_which_on_the_adsorbate_by_hirshfeld": 1.21}, "other_relaxed_structures": [{"binding": "It has become C15H22O6Ru (with H from the slab, with no bond to the surface). Within the slab 3 Ru–H bonds opened.", "moment_muB": 0.58, "energy_from_the_same_zero_eV": -0.39}], "structure": {"about": "In Å, from the slab's nearest atom, with z along the outward normal.", "cell_ang": [[13.485, 0.0, 0.0], [-6.743, 11.678, 0.0], [0.0, 0.0, 31.0]], "adsorbate": ["Ru -0.69 2.49 4.74", "C -2.25 -0.83 6.90", "C -1.52 -0.07 5.83", "O -1.69 1.20 5.89", "C -0.76 -0.75 4.89", "C -0.13 -0.19 3.76", "C 0.54 -1.10 2.78", "O -0.13 1.05 3.46", "H -1.97 -0.45 7.88", "H -2.06 -1.90 6.85", "H -3.33 -0.66 6.79", "H -0.70 -1.83 4.99", "H 1.34 -0.57 2.27", "H -0.19 -1.41 2.02", "H 0.92 -1.99 3.27", "C -3.99 4.32 2.80", "C -2.56 4.05 3.18", "O -2.35 2.92 3.72", "C -1.58 5.02 2.94", "C -0.21 4.88 3.19", "C 0.75 5.97 2.80", "O 0.34 3.86 3.74", "H -4.09 5.22 2.20", "H -4.39 3.47 2.26", "H -4.57 4.43 3.72", "H -1.90 5.94 2.45", "H 1.52 5.56 2.15", "H 1.25 6.32 3.70", "H 0.25 6.80 2.30", "C 2.70 2.27 7.30", "C 1.38 2.72 6.76", "O 0.97 2.06 5.74", "C 0.70 3.78 7.36", "C -0.53 4.32 6.99", "C -1.13 5.44 7.78", "O -1.25 3.93 6.00", "H 2.65 1.20 7.53", "H 3.00 2.82 8.18", "H 3.47 2.39 6.52", "H 1.18 4.23 8.22", "H -0.48 5.77 8.59", "H -1.35 6.28 7.11", "H -2.09 5.12 8.20"], "nearest_atoms_of_the_slab": ["H 0.00 0.00 0.00", "H -1.35 -2.35 0.01", "H -4.04 2.32 0.01", "H 1.35 7.00 0.00", "H 2.70 4.66 0.01", "H -5.40 4.66 0.00", "H -2.70 4.65 0.01", "H 2.70 -0.01 0.01", "H 1.36 -2.35 0.01", "H -1.35 7.00 0.02", "H 0.00 4.66 0.01", "H -4.04 7.00 0.02", "Ru 0.00 -1.57 -1.02", "Ru 1.35 5.43 -1.02", "Ru -4.04 5.44 -1.02", "H 0.00 9.33 0.02", "H -6.74 2.32 0.02", "Ru -5.39 3.10 -1.02", "Ru 0.00 7.77 -1.02", "H -2.69 -0.01 0.02", "Ru -1.35 5.44 -1.02", "Ru 1.35 0.77 -1.02", "H 4.04 6.99 0.02", "H 1.35 2.32 0.02", "Ru 2.70 -1.57 -1.02", "Ru -2.69 3.10 -1.02", "H -1.35 2.33 0.02", "H 0.00 -4.68 0.02"]}}, "as_the_other_functionals_relaxed_it": {"rev-vdW-DF2": {"lattice_longer_by_percent": 0.5, "distance_from_its_H_to_Ru_ang": 3.08}, "vdW-DF2": {"lattice_longer_by_percent": 3.6, "distance_from_its_H_to_Ru_ang": 3.16}}, "orbital_levels_from_the_vacuum_eV": {"about": "An empty level within 1.2 eV of the vacuum is left out.", "r²SCAN+rVV10": {"free_adsorbate": {"highest_filled": -4.09, "lowest_empty": -3.24}}}, "runs_below": "They are those on the slab with its adsorbate, and any that ran out of memory. The references' had like inputs, and are left out with their warnings. The first steps were stopped after six on purpose, which the DFT code can call a failure.", "run_times": ["relaxations with a learned potential, and not DFT (168 atoms): 65 s on one shared H100.", "search for poses with the learned potential PET-MAD-S 1.6.0 and D3 (168 atoms): 3,283 s on 16 vCPUs (AMD EPYC).", "r²SCAN+rVV10 first steps from several poses in the DFT code, 3 runs (168 atoms): 3,265 to 7,120 s each on 16 vCPUs (Intel Xeon).", "r²SCAN+rVV10 relaxation, 3 runs (168 atoms): 340 to 1,086 s each on 16 vCPUs (AMD EPYC).", "r²SCAN+rVV10 single point, 5 runs (168 atoms): 1,210 to 3,044 s each on 32 vCPUs (AMD EPYC, Intel Xeon).", "rev-vdW-DF2 relaxation (168 atoms): 719 s on 16 vCPUs (AMD EPYC).", "rev-vdW-DF2 single point (168 atoms): 748 s on 32 vCPUs (AMD EPYC).", "vdW-DF2 relaxation (168 atoms): 1,046 s on 16 vCPUs (AMD EPYC).", "vdW-DF2 single point (168 atoms): 3,755 s on 60 vCPUs (Intel Xeon).", "run in the DFT code that needed more memory: 152 s on 8 vCPUs (Intel Xeon)."]}